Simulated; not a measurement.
{"fragment": "MoCpN", "formula": "MoC5H5N", "abbreviations": {"Cp": "cyclopentadienyl, C5H5"}, "face": "β-Mo₂N(001)", "about": "Part of a network of reactions for the thermal atomic layer deposition of Mo2N on itself. The slab was cut from the crystal at rev-vdW-DF2's lattice (a = 4.244, c = 7.987 Å), and is 10.3 Å thick, with its lowest 67% of atoms held and Mo and N outermost. In rev-vdW-DF2 it had the lowest surface energy of 12 endings with the film's own formula, of 8 low-index faces that aren't polar, each in its smallest cell. In rev-vdW-DF2's tests of this slab with Cl, CO and an adatom, a finer k-mesh than the energies' moved an energy of adsorption by up to 0.03 eV (1.3%), a wider cell (where the site was the same) by 0.01 eV (0.4%), and more held layers by 0.01 eV (0.6%), where the percentages are of those energies' mean size. In rev-vdW-DF2 3.5% of the bulk crystal's phonon modes are imaginary, down to 125i cm⁻¹, so it may distort, though this slab didn't. By that functional's static energies this ending would take up more N wherever the film is stable, so a lone fragment here binds to a face that would probably be partly covered. Vibrations are taken on a rigid slab, so by the reduced mass the stretch of a bond to one of its N, other than H's, can be a quarter or more too low. The film is taken to be this form of the crystal, though it may grow in another, or be amorphous.", "method": "Plane-wave PAW DFT. rev-vdW-DF2 made the structures and vibrations, from starts that learned potentials proposed, and r²SCAN+rVV10, optB88-vdW and RPBE are single points on those structures. optB88-vdW is close kin to rev-vdW-DF2, so their agreement shows little, and RPBE has no dispersion, so it binds large fragments too weakly. A star marks what is adsorbed. Each fragment is alone in its cell on a clean face, where a film that grows is crowded and rough. Energies are electronic, with no zero-point energy unless they say so. The slab is Mo72N36, with its lowest 72 atoms held, in a cell of 1.08 nm² by 27.5 Å, with a dipole correction. Its k-mesh is 2×2 shifted for structures and 3×3 shifted for energies, which are extrapolated from a Gaussian smearing of 0.2 eV. Each energy had a search for lower electronic states. rev-vdW-DF2's also tested for a magnet, and the other methods have spin only where it found one. Free molecules and solids were relaxed in rev-vdW-DF2 too, in cells and meshes of their own, and each method has one cutoff for them and the slab. Atoms count as bonded within 1.22 times the sum of their covalent radii plus 0.1 Å, and hollows of different stacking aren't told apart. Wavenumbers are with the slab held still, so by the reduced mass the stretch of a bond to one of its atoms is too low, by up to about half where that atom is much the lighter.", "search": "The learned potential PET-MAD relaxed 112 starts, which were made by docking it at random sites. It then tried 96 changes to the lowest. Another learned potential relaxed 144 more starts. DFT relaxed 5 of the proposed structures.", "known_errors": ["Against 9 binding energies of H, O and small molecules on Ru, Rh and Ir, derived from measurements, the mean absolute error was 0.33 eV (29% of the mean size) in rev-vdW-DF2, 0.49 (43%) in r²SCAN+rVV10, 0.33 (29%) in optB88-vdW and 0.29 (25%) in RPBE. In rev-vdW-DF2, all of them were too strong. RPBE's error is mostly that of NH₃ and two alkanes, which it binds too weakly or not at all. In rev-vdW-DF2, 7 differences between them of over 0.2 eV (0.61 on average) were 25% off, and 100% had the right sign. So rev-vdW-DF2 missed our pass mark (0.2 eV and 25%, with differences under 50% off and 85% right in sign). Trends between faces are barely tested. No measured case had a halogen, a precursor or a large ligand, or was on Mo or a compound.", "In all 26 whole reactions that were checked against tabulated enthalpies (of metal halides, carbonyls and RuO₄), all four methods put the way from the gaseous precursor to the film too far uphill, by a mean 1.6 to 1.9 eV a molecule (47% to 57% of the mean size). Their spread doesn't show this error, and how it's shared among the steps is unknown.", "A random 75 early fragments were searched again, about three times as hard and from another seed. In rev-vdW-DF2 that found a state over 0.1 eV lower (3% of a mean formation energy) in 6 of them, by at most 0.8 eV. The larger ones among them had had about 50 to 65 starts on PET-MAD, where later ones have 112."], "first_starts_that_became_something_else_on_PET-MAD": {"Mo(cyclo[CCHCHCHCH])N* + H*": 3, "MoH(cyclo[CCHCHCHCH])N*": 2, "Mo([CH]1[CH][N]2[CH][CH][CH]12)*": 1}, "formation_energy_eV": {"reaction": "Mo(solid) + 5 CH4(g) + NH3(g) → MoCpN* + 9 H2(g)", "rev-vdW-DF2": 4.57, "r²SCAN+rVV10": 5.23, "optB88-vdW": 4.45, "RPBE": 6.43, "range": "1.98 eV, 38% of their mean size (0.78 eV without RPBE)", "signs": "agree"}, "in_rev-vdW-DF2": {"bonded": "Mo to 4 Mo; C to 1 Mo; N to 1 Mo", "bonds_to_the_slab_Å": {"Mo1–Mo(s)": [2.75, 2.76, 2.77, 2.92], "C10–Mo(s)": [2.47], "N12–Mo(s)": [1.95]}, "own_bonds_Å": {"Mo1–C2": 2.39, "Mo1–C4": 2.37, "C2–C4": 1.42, "Mo1–C6": 2.37, "C4–C6": 1.43, "Mo1–C8": 2.4, "C6–C8": 1.42, "Mo1–C10": 2.42, "C2–C10": 1.45, "C8–C10": 1.44, "Mo1–N12": 1.8}, "bader_charge_e": -0.59, "bader_charges_e": {"Mo1": 0.93, "C2": -0.13, "C4": -0.12, "C6": -0.12, "C8": -0.13, "C10": -0.27, "N12": -1.03}, "work_function_eV": {"clean": 4.15, "with_it": 3.94}, "d_band_centre_of_the_bonded_atoms_when_clean_eV": -0.3, "largest_move_of_a_slab_atom_Å": 0.12, "wavenumbers_cm-1": "76 83 109 134 139 154 262 269 294 331 483 573 584 683 760 769 778 810 817 853 874 959 976 1033 1050 1090 1219 1301 1348 1391 1405 2778 3132 3143 3154 3157", "poses_and_their_eV_above_it_on_the_structures_mesh": [["Mo to 4 Mo and 1 N; N to 2 Mo", 0.0], ["Mo to 4 Mo; C to 1 Mo; N to 1 Mo", 0.0], ["Mo to 4 Mo and 1 N; C to 1 Mo (×2); C to 2 Mo (×2); H to 1 Mo (×2); N to 2 Mo", 0.3], ["Mo to 4 Mo; N to 2 Mo", 0.34]], "structure_Å": "Mo1 0.00 0.00 1.65; C2 -0.40 -2.04 2.82; H3 0.14 -2.96 2.62; C4 -0.05 -1.05 3.77; H5 0.86 -1.03 4.36; C6 -1.06 -0.04 3.76; H7 -1.06 0.87 4.35; C8 -2.05 -0.41 2.82; H9 -2.97 0.13 2.61; C10 -1.66 -1.66 2.22; H11 -2.36 -2.37 1.73; N12 1.27 1.27 1.70; Mo(s) -1.57 -1.57 -0.25; Mo(s) 1.45 1.44 -0.23; Mo(s) -1.51 1.36 -0.21; Mo(s) 1.36 -1.51 -0.21"}, "run_times": ["a search for a fragment's poses with the learned potential PET-MAD (120 atoms): 883 s on 16 vCPUs (AMD EPYC).", "relaxations with a learned potential, and not DFT (120 atoms): 37 s on one shared H100.", "rev-vdW-DF2 relaxation of a slab, 6 runs (108 to 120 atoms): 56 to 1,289 s each on 16 vCPUs (AMD EPYC, Intel Xeon).", "rev-vdW-DF2 single point on a slab, with a search for lower electronic states, 4 runs (108 to 120 atoms): 31 to 1,487 s each on 16 vCPUs (AMD EPYC, Intel Xeon).", "r²SCAN+rVV10 single point on a slab, with a search for lower electronic states, 2 runs (108 to 120 atoms): 227 to 285 s each on 16 vCPUs (AMD EPYC).", "optB88-vdW single point on a slab, with a search for lower electronic states, 2 runs (108 to 120 atoms): 95 to 176 s each on 16 vCPUs (Intel Xeon).", "RPBE single point on a slab, with a search for lower electronic states, 2 runs (108 to 120 atoms): 72 to 122 s each on 16 vCPUs (AMD EPYC, Intel Xeon).", "rev-vdW-DF2 force constants of an adsorbate by finite differences in the DFT code, 2 runs (120 atoms): 1,031 to 1,253 s each on 16 vCPUs (AMD EPYC, Intel Xeon)."]}